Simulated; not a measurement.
{"formula": "AgNi2TeO6", "space_group": "P1", "property": "refractive index and optical absorption", "method": {"name": "r²SCAN+U by independent particles, moved to HSE06's gap, without excitons, local fields, phonons or spin–orbit coupling", "program": "dft", "known_error": "We have no test on magnets, and in our tests on 54 other crystals with direct gaps over 1.2 eV, it missed the refractive index measured below the gap by 3% on average."}, "notes": ["HSE06 can hold up moments and open a false gap in a compound that is really a metal, as many with one d electron or a mixed valence are.", "The onsets share the error of HSE06's gap. In our tests on 44 magnetic insulators of 3d metals, HSE06 missed the measured gap, mostly an edge of absorption, by 0.7 eV on average, and was usually too wide.", "Coordinates of k are in the reciprocal axes of the conventional cell.", "The remaining notes are on the crystal's structure and ground state.", "r²SCAN+U can choose the wrong magnetic order, or give one to a crystal that really has none."], "caution": "Some of these results are doubtful; see the notes after them.", "values": {"refractive_index_at_long_wavelengths": 2.53, "electronic_permittivity": 6.43, "refractive_index_at_589_nm": 3.0, "refractive_index_at_589_nm_by_polarisation": {"at 61° from b": 2.05, "at 31° from c": 2.87, "at 29° from b": 3.81}, "birefringence_at_long_wavelengths": 0.532, "birefringence_at_589_nm": 1.757, "abbe_number": null, "onset_of_direct_absorption_at_1_per_μm_eV": 1.45, "onset_above_band_gap_eV": 0.15, "onset_of_direct_absorption_at_10_per_μm_eV": 1.47, "direct_absorption_at_589_nm_per_μm": 14, "efficiency_of_an_ideal_solar_cell_0.5_μm_thick_by_direct_absorption_percent": 28.5}, "structure": {"cell": {"a": 5.133, "b": 5.263, "c": 5.537, "alpha": 63.52, "beta": 89.52, "gamma": 61.17}, "sites": [["Ag", "1a", 0, 0, 0], ["Ni", "1a", 0.2056, 0.5874, 0.6055], ["Ni", "1a", 0.7228, 0.5579, 0.1406], ["Te", "1a", 0.5159, 0.9694, 0.5422], ["O", "1a", 0.1336, 0.0868, 0.3385], ["O", "1a", 0.3249, 0.1036, 0.8081], ["O", "1a", 0.46, 0.4032, 0.359], ["O", "1a", 0.5602, 0.5457, 0.7997], ["O", "1a", 0.7863, 0.7805, 0.3402], ["O", "1a", 0.9066, 0.7612, 0.8135]], "relaxed_in": "r²SCAN+U (U = 2.4 eV on Ni)", "starting_structure": "a calculated one from the Alexandria database"}, "ground_state": {"method": "r²SCAN+U", "program": "dft", "energy_above_hull_meV_per_atom": 44, "magnetic_order": "ferrimagnetic"}, "notes_on_the_results": {"notes": ["Every transition is moved up by 1.07 eV, which makes the least direct gap 1.45 eV, as in HSE06. The band gap in HSE06 is 1.30 eV, and without phonons nothing is absorbed between the two.", "The transition across r²SCAN+U's least direct gap, at a point near k = (0.21, 0.4, 0.57), is weak: its Kane energy 2|p|²/m is 0.12 eV, as a mean over polarisations. No transition at that point up to 3.0 eV higher has a mean Kane energy of 1 eV. But absorption is strong just above that gap, so the transition across the least direct gap doesn't describe the edge.", "The polarisations' onsets lie close together: their spread, from where one reaches 1 per μm to where all do, is 0.02 eV.", "Up to 8 eV, the mean ε₂, smoothed, has peaks of 4.4 at 1.6 eV, 5.6 at 2.2 eV, 3.3 at 2.9 eV and 3.4 at 5.3 eV.", "Light of 589 nm lies above the direct gap, so the index there is the real part of a complex one, which we haven't tested and which can change fast with the wavelength. The mean index doesn't rise from 656 nm to 486, where it is 2.63 and 2.03, so it has no Abbe number.", "Sunlight (AM1.5G) offers 35.8 mA/cm² above the band gap of 1.30 eV, of which a film 500 nm thick on a mirror, with no reflection at its front, absorbs 30.9 by direct transitions. With only the radiative loss of a perfect absorber with that gap, a film's efficiency would be 28.5%. That is as uncertain as the absorption near the edge.", "The shift exceeds the gap that it corrects, so the strength of the absorption near the edge is uncertain. Where that absorption is strong, the index is uncertain too, even at long wavelengths. In a magnet one shift for all transitions is crude, and those within an ion's own shell, which colour many such crystals, are missing. If p, d or f levels of Te form a band edge, spin–orbit coupling mixes them, which can brighten a weak or forbidden transition, though not one that parity forbids.", "The remaining notes are on the crystal's structure and ground state.", "The crystal's relaxation began in space group R3 with 10 atoms in the primitive cell, and didn't keep that symmetry.", "The crystal has moments on Ag, which has no U, and in our tests on such compounds so narrow a gap in r²SCAN+U was typically a seventh of HSE06's."]}, "run_times": {"this_property": ["HSE06 single point with band energies (10 atoms, 4×4×4 k-mesh, bands at 4 k-points, spin-polarised): 42 s on 16 vCPUs (AMD EPYC).", "r²SCAN+U single point with independent-particle optics, 2 runs (10 atoms, 392 k-points, spin-polarised): 93 s (1 k-point for the optics, 22 empty bands) and 8.9 min (37 empty bands) on 16 vCPUs (AMD EPYC).", "Together these used 3.0 vCPU-hours."]}}